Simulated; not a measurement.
{"material": "amorphous As₂₄Te₇₆", "family": "infrared chalcogenide glasses", "design": {"base": "Te", "second": "As", "second_percent": 24, "third": null, "third_percent": 0, "fourth": null, "fourth_percent": 0}, "nominal_atomic_percent": {"As": 24.0, "Te": 76.0}, "method": "One cell of this glass, which learned potentials quenched from the melt and DFT then relaxed. One cell's values scatter about the glass's. The melts were cooled under a load, which was chosen to bring six trial glasses near their measured densities. So fast a quench leaves more disorder than a real glass has, and the composition may really crystallise or unmix. VASP then calculated the cells in r²SCAN+rVV10 at one k-point, without spin. A cell counts as relaxed if no force is over 0.15 eV/Å. A learned potential proposes how the ions follow a strain or a field, and directions in which it slides are pinned. That can leave one cell's modulus a fifth too high. The moduli are Voigt's averages, an upper bound. Neighbours are counted within 0.4 Å of the sum of their covalent radii but not across four-membered rings, and their means are over the atoms. The mean bond length averages each kind of bond's median. The formation energy is from the elements' crystals and molecules, whose runs had their own cutoff and k-meshes, with no correction. The electrons' responses are plain r²SCAN's. The spectrum is of independent electrons on a finer mesh, with the empty bands raised by HSE06's shift. Tauc's line is fitted where α is 100,000 to 400,000 per cm. The index is at 1550 nm, from that spectrum alone. The index leaves out the defects' absorption, below the Tauc gap or under 0.25 eV in r²SCAN. A nearly gapless cell's index can be a fifth from the others'.", "check_against_measurements": {"summary": "Against measurements on chalcogenide films and glasses, this method's mean error, and its root-mean-square error in a change, were: density 3% low and 4% (32 cases, and 1 with no value); Young's modulus 14% low and 20% (32 cases); index 7% high and 11% (18 cases); dielectric constant κ 4% high and 24% (8 cases, and 2 with no value); Tauc gap 22% low and 29% (27 cases). Over amorphous materials of all sorts, they were 1% high and 2% for 50 bond lengths, and 1% high and 13% for 53 coordination numbers. Between like materials the Tauc gap did no better than predicting no change. There were too few cases to judge dielectric constant κ. No formation energy or thermal conductivity was compared.", "properties": {"density": {"bar": "met", "least_change_taken_as_resolved": "10%"}, "Young's modulus": {"bar": "missed, with an error in a change of 20%, against a bar of 13% and 44% for predicting no change", "least_change_taken_as_resolved": "22%"}, "refractive index": {"bar": "missed, with an error in a change of 11%, against a bar of 3.5% and 22% for predicting no change", "least_change_taken_as_resolved": "13%"}, "mean bond length": {"bar": "missed, with an error in a change of 2.7% among films, against a bar of 2% and 22% for predicting no change", "least_change_taken_as_resolved": "4%"}, "mean coordination number": {"bar": "missed, with an error in a change of 13% (15% among films), against a bar of 10% and 69% for predicting no change", "least_change_taken_as_resolved": "17%"}}, "failed": {"Tauc gap, between like materials": "an error in a change of 29%, against a bar of 9% and 24% for predicting no change"}}, "atoms_in_the_cell": {"As": 24, "Te": 76}, "density_g_per_cm3": 5.507, "youngs_modulus_gpa": 17.963, "mean_coordination": 2.36, "mean_bond_length_angstrom": 2.73, "formation_energy_ev_per_atom": 0.117, "bulk_modulus_gpa": 15.312, "shear_modulus_gpa": 6.885, "failures": [], "structure_from_the_learned_potential": {"cubic_cell_side_angstrom": 14.822, "positions_angstrom": {"As": [[3.485, 3.299, 0.57], [4.825, 10.088, 9.39], [9.382, 12.746, 3.083], [8.065, 11.784, 11.325], [6.31, 5.483, 0.953], [12.195, 10.105, 6.712], [8.769, 12.112, 0.22], [1.285, 8.277, 12.759], [7.853, 9.625, 10.177], [9.213, 2.81, 0.605], [11.39, 3.536, 6.116], [2.395, 10.598, 9.339], [14.581, 4.649, 8.759], [3.113, 2.839, 2.967], [10.992, 11.188, 14.416], [5.598, 10.678, 7.081], [2.931, 0.477, 2.24], [3.836, 5.739, 0.744], [10.89, 5.548, 13.757], [1.361, 1.371, 12.896], [2.442, 0.809, 6.408], [5.575, 8.451, 5.888], [2.038, 12.205, 11.226], [4.064, 11.907, 12.658]], "Te": [[1.451, 8.723, 6.24], [11.085, 10.253, 3.507], [3.752, 8.867, 13.708], [6.509, 5.166, 3.607], [2.445, 12.182, 0.327], [10.741, 14.624, 11.048], [1.996, 7.537, 10.288], [8.857, 3.778, 6.879], [7.231, 10.603, 13.519], [9.807, 2.48, 11.484], [6.465, 6.176, 8.991], [0.481, 5.126, 5.972], [8.355, 1.941, 8.905], [12.226, 4.193, 2.647], [2.429, 12.679, 7.687], [11.119, 11.359, 11.819], [7.224, 9.339, 2.49], [13.652, 4.514, 11.457], [11.758, 3.03, 13.771], [9.488, 1.988, 3.098], [13.894, 9.176, 4.866], [12.286, 8.304, 1.566], [0.937, 3.397, 14.595], [0.786, 6.722, 2.411], [6.583, 3.009, 0.109], [3.353, 6.143, 3.357], [11.864, 14.478, 14.112], [7.825, 7.333, 6.703], [8.876, 14.468, 13.908], [13.254, 12.063, 2.587], [3.803, 1.433, 10.256], [5.486, 12.483, 10.328], [5.296, 7.66, 11.762], [9.233, 6.003, 10.155], [12.053, 4.09, 8.604], [3.956, 9.296, 2.714], [0.097, 14.224, 14.091], [11.785, 5.957, 5.062], [14.439, 0.767, 5.059], [8.295, 10.604, 7.72], [5.591, 2.559, 3.896], [13.201, 7.375, 11.952], [13.38, 6.274, 14.617], [8.279, 13.354, 8.504], [6.189, 0.729, 11.652], [4.725, 11.903, 1.832], [11.446, 7.622, 7.567], [0.913, 2.132, 8.87], [3.838, 14.382, 4.509], [4.772, 4.985, 12.35], [4.857, 1.389, 7.686], [9.719, 5.315, 1.308], [13.645, 10.62, 8.869], [7.193, 11.561, 4.277], [4.534, 14.394, 13.588], [10.107, 8.715, 14.718], [0.272, 10.727, 12.47], [9.102, 7.935, 3.955], [11.736, 14.445, 2.204], [11.72, 0.137, 8.44], [7.664, 14.28, 5.886], [10.427, 13.672, 5.405], [0.022, 3.529, 3.696], [14.057, 7.559, 8.929], [10.166, 8.715, 10.942], [14.193, 1.527, 11.155], [2.863, 10.971, 5.453], [14.082, 13.493, 8.405], [4.09, 6.929, 7.379], [7.604, 14.785, 2.744], [2.82, 3.512, 6.596], [1.301, 9.417, 1.577], [13.778, 12.78, 5.385], [8.143, 4.954, 12.46], [0.275, 0.324, 2.289], [1.947, 5.109, 12.077]]}}, "structure_relaxed_by_dft": {"cubic_cell_side_angstrom": 15.134, "positions_angstrom": {"As": [[3.382, 2.994, 0.676], [4.898, 10.317, 9.63], [9.384, 12.91, 3.12], [8.415, 11.787, 11.641], [6.252, 5.564, 0.777], [12.63, 10.914, 6.81], [9.255, 12.357, 0.132], [1.391, 8.395, 13.324], [7.896, 9.693, 10.395], [9.261, 2.809, 0.48], [11.729, 3.052, 6.448], [2.458, 10.961, 9.445], [14.705, 4.782, 8.936], [3.272, 2.749, 3.143], [11.406, 11.267, 14.532], [5.831, 10.933, 7.394], [3.718, 0.342, 2.747], [3.725, 5.479, 0.573], [11.276, 5.346, 13.946], [1.214, 1.342, 13.243], [2.38, 1.083, 6.807], [5.566, 8.697, 6.159], [2.167, 12.335, 11.516], [4.348, 12.021, 12.706]], "Te": [[1.502, 9.522, 6.295], [11.328, 10.118, 3.633], [3.682, 8.846, 14.684], [6.525, 5.448, 3.438], [2.422, 12.782, 0.441], [10.976, 14.588, 11.324], [2.192, 8.009, 10.839], [9.095, 3.334, 6.833], [7.625, 10.796, 13.934], [10.306, 2.188, 11.931], [6.103, 6.119, 9.007], [0.27, 4.791, 5.892], [8.32, 2.239, 9.228], [12.502, 4.352, 2.678], [2.67, 13.283, 8.24], [11.229, 11.285, 11.897], [7.368, 9.354, 2.622], [14.076, 4.968, 11.596], [12.132, 2.844, 14.082], [9.528, 1.866, 2.931], [14.1, 9.479, 5.084], [12.612, 8.374, 1.441], [0.801, 3.146, 0.018], [0.748, 7.026, 2.481], [6.631, 3.09, 0.056], [3.399, 6.321, 3.055], [12.384, 14.543, 14.396], [7.572, 7.127, 6.834], [9.18, 14.62, 14.018], [13.618, 12.472, 2.836], [4.131, 1.843, 10.794], [5.693, 12.693, 10.554], [5.49, 8.129, 12.691], [9.004, 5.978, 10.192], [12.219, 4.029, 8.853], [3.555, 10.154, 3.33], [0.025, 14.195, 13.856], [11.862, 5.359, 5.141], [15.045, 0.941, 4.83], [8.389, 10.917, 8.076], [5.841, 2.816, 3.901], [13.457, 7.732, 11.754], [13.618, 6.295, 14.717], [8.362, 14.567, 8.756], [6.335, 0.633, 12.097], [4.808, 12.08, 1.684], [11.303, 8.872, 7.875], [1.039, 2.555, 9.316], [4.225, 14.94, 5.28], [5.221, 5.4, 12.46], [4.823, 1.588, 8.126], [9.842, 5.305, 1.116], [14.189, 11.22, 8.935], [7.336, 11.561, 4.287], [4.525, 14.4, 13.866], [10.365, 8.918, 15.051], [0.462, 10.798, 12.831], [9.367, 8.027, 3.952], [12.146, 14.719, 2.098], [11.693, 14.586, 8.556], [7.782, 14.687, 6.053], [10.404, 13.865, 5.43], [0.202, 3.872, 3.225], [13.743, 8.032, 8.93], [10.041, 8.454, 11.267], [14.471, 1.84, 11.489], [2.665, 11.991, 5.647], [14.496, 14.039, 8.649], [3.864, 7.307, 7.596], [7.7, 14.941, 2.618], [2.758, 3.73, 6.64], [1.309, 9.774, 1.736], [14.049, 13.526, 5.543], [8.21, 4.674, 12.446], [1.283, 14.616, 2.48], [2.708, 5.332, 10.888]]}}, "run_times": ["melt and quench on a learned NEP in LAMMPS, and an anneal on PET-MAD-S 1.6, 6 runs (100 atoms): 1,026 to 1,107 s each on 4 vCPUs (AMD EPYC).", "r²SCAN+rVV10 relaxation in VASP, 6 runs (100 atoms): 1,043 to 3,271 s each on 16 vCPUs (AMD EPYC, Intel Xeon).", "r²SCAN response to a field in VASP (100 atoms): 10,950 s on 16 vCPUs (AMD EPYC).", "r²SCAN+rVV10 force constants in VASP (100 atoms): 1,281 s on 16 vCPUs (Intel Xeon).", "r²SCAN+rVV10 elastic constants in VASP, 6 runs (100 atoms): 1,040 to 2,381 s each on 16 vCPUs (AMD EPYC, Intel Xeon).", "HSE06 levels in VASP, 4 runs (100 atoms): 263 to 398 s each on 16 vCPUs (AMD EPYC, Intel Xeon).", "r²SCAN optical spectrum in VASP, 4 runs (100 atoms): 562 to 887 s each on 16 vCPUs (AMD EPYC).", "r²SCAN response to a field in VASP, with no result, 3 runs: 68 to 173 s each on 16 vCPUs (AMD EPYC, Intel Xeon)."]}